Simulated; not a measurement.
{"formula": "Ag5IO6", "space_group": "R-3c", "property": "relaxed structure and ground state", "method": {"name": "r²SCAN+D3", "program": "dft", "in_general": "The crystal is relaxed with density functional theory in a plane-wave PAW code, using r²SCAN+D3, with spin. That is r²SCAN, a meta-GGA functional, with the D3(BJ) correction for dispersion forces. DFT starts from a learned potential's guess (PET-MAD or PET-OMat) where that lies near the starting structure, and from the starting structure too where the guess goes far. A few collinear magnetic orders are tried wherever a moment survives, and the relaxation keeps the starting symmetry unless such an order lowers it. All this is at 0 K, for perfectly ordered crystals, without zero-point energy, spin–orbit coupling or a Hubbard U. D3 adds an attraction between pairs of atoms, whose strength goes by their elements and their numbers of neighbours. It is used with Becke–Johnson damping and without its three-body term. D4 has one, but its pair terms differ too, since they depend on charges and have other fitted numbers. In the binding between layers, chains or molecules, that difference outweighed the triples in about half of 38 crystals that we compared. For some elements the pairs' strength can change abruptly with the number of neighbours, which put steps of up to 75 meV per atom in the energies of their measured crystals as we scaled the cells. Such steps turned up with Cr, Mn, Fe, Co, Ni, Ge, Mo, Tc, Ru, Pd, In, Sn, W, Re, Tl and Pb, though seldom with some of them."}, "structure": {"cell": {"a": 5.855, "c": 32.499}, "sites": [["Ag", "12c", 0, 0, 0.1483], ["Ag", "18e", 0.2968, 0, 0.25], ["I", "6b", 0, 0, 0], ["O", "36f", 0.0511, 0.2889, 0.4666]], "relaxed_in": "r²SCAN+D3", "starting_structure": "a measured one from the Crystallography Open Database", "before_relaxation": {"space_group": "R-3c", "cell": {"a": 5.937, "c": 32.147}, "sites": [["Ag", "12c", 0, 0, 0.1555], ["Ag", "18e", 0.3046, 0, 0.25], ["I", "6b", 0, 0, 0], ["O", "36f", 0.033, 0.2779, 0.4659]]}}, "values": {"volume_Å3_per_atom": 13.4, "density_g_per_cm3": 7.87, "formation_energy_eV_per_atom": -0.28, "band_gap_eV": 0.32, "least_direct_gap_eV": 0.38, "magnetic_order": "none"}, "measured": ["Measured at an unlisted temperature: a = 5.937 Å and c = 32.147 Å (Kovalevskiy and Jansen, Zeitschrift für anorganische und allgemeine Chemie, 2006; COD 1509923). The relaxed volume is 1.7% smaller. In the measured cell, the relaxed fractional coordinates put every atom within 0.24 Å of its measured place."], "notes_on_the_results": {"notes": ["Relaxed Ag₅IO₆: space group R-3c, 24 atoms in the primitive cell, 13.40 Å³ per atom, 7.87 g/cm³", "Neighbours: Ag1 has 6 O (3 at 2.44 and 3 at 2.61 Å) and 3 Ag at 2.96 Å. Ag2 has 6 O (2 at 2.19, 2 at 2.76 and 2 at 2.78 Å, the nearest two 162° apart) and 4 Ag (2 at 2.96 and 2 at 3.01 Å). I has 6 O at 1.90 Å [IO₆ octahedron]. O has 1 I at 1.90 Å and 5 Ag at 2.19 to 2.78 Å.", "DFT ends in this structure both from the starting structure and from a learned potential's guess.", "Formation energy: −0.280 eV per atom, from fcc Ag (space group Fm-3m), solid I₂ (space group Cmce) and O₂ molecules.", "Magnetism: no moments. No lower state came from starting with parallel or opposed spins.", "Band gap (r²SCAN+D3): 0.32 eV, indirect, from the zone-boundary point k = (0, 0.5, 1) to Γ. The least direct gap is 0.38 eV, at Γ. Here k is in the reciprocal axes of the conventional cell."]}, "run_times": {"this_calculation": ["r²SCAN+D3 single point, 4 runs (24 atoms): from 11 s (49 k-points, spin-polarised, light settings) to 61 s (32 k-points, spin-polarised) on 4 vCPUs, summing to 2.5 min.", "r²SCAN+D3 single point, 4 runs (24 atoms): from 6 s (196 k-points) to 15 s (200 k-points) on 16 vCPUs, summing to 39 s.", "r²SCAN+D3 relaxation, 2 runs (24 atoms): 6 s (32 k-points, 5 steps) and 7 s (64 k-points, 6 steps) on 16 vCPUs (AMD EPYC).", "r²SCAN+D3 single point with band energies, 3 runs (24 atoms, 81 k-points): from 5 s (bands at 19 k-points) to 7 s (bands at 49 k-points) on 16 vCPUs (AMD EPYC), summing to 18 s.", "s-dftd3, D3 dispersion energies at several volumes (24 atoms): 1 s on 4 vCPUs (AMD EPYC).", "Together these used 29 vCPU-minutes."]}}